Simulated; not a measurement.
{"material": "P6/mmm TiB₂(0001) on Pmmn Cu₃Al(100)", "family": "joints between two conductors", "design": {"substrate": "Cu3Al", "film": "TiB2", "fit": 1}, "method": "One abrupt interface between two stoichiometric slabs in vacuum, at 0 K, with the film strained to the substrate. Indices are on the axes of each space group's standard setting. Each crystal was relaxed beforehand in r²SCAN+rVV10 in VASP. The learned potential PET-MAD ranked its faces and endings, and with D3 chose the arrangement, and but for magnetic metals and some other magnets set the film's thinning and inner displacements and each slab's far face, which DFT holds as they are. r²SCAN+rVV10 in our DFT code (PAW, 480 eV, dipole correction) relaxed up to 6 Å on each side of the interface, and the same atoms of each slab alone, for up to three pairs of endings. The values are those of the pair with the highest work of separation less the cost of its two cuts, which is the potential's less what the bare slabs gain in DFT.", "check_against_measurements": {"summary": "The works were compared with published values for 30 pairs. The 6 pairs of solid elements, whose values rest on estimated surface energies, were 0.27 J/m² off (root mean square), but the 24 of a metal on a carbide, nitride or boride, mostly measured as liquid drops and then raised by 28% (the median by which the solid metals' calculated surface energies exceed their liquids' measured surface tensions), were 1.3 J/m² too high on average, and their differences hardly beat predicting none (1.15 against 1.26 J/m²). The work functions of 41 faces, nearly all of elements, were 0.31 eV off, and 0.11 eV too low on average. Works between other compounds, and the distance, are unchecked. About a fifth of the library was added after this comparison: most of its magnets, ordered alloys and semimetals, every crystal of over 24 atoms, and those with Pr, Nd or a noble gas.", "properties": {"work of separation": {"bar": "missed, with an error in a change of 1.18 J/m², against a bar of 0.45 and 1.44 for predicting no change", "least_change_taken_as_resolved": "1.45 J/m²"}, "contact potential": {"bar": "missed, with an error in a change of 0.41 eV, against a bar of 0.30 and 0.82 for predicting no change", "least_change_taken_as_resolved": "0.45 eV"}}}, "warnings": ["Nothing tests how far the two crystals would react in time, or whether this interface could be grown. Other faces, endings or oxygen contents can give very different values."], "substrate": {"formula": "Cu3Al", "space_group": "Pmmn", "lattice_lengths_A": [4.175, 5.096, 4.498], "face": "(100)", "cells_in_the_ending": 1, "outer_planes_before_relaxing": "Cu₃Al, Cu₃Al at 2.1 Å", "on_the_relaxed_bare_face": "each element's outermost atom lies at a depth of 0.0 Å for Al and 0.1 Å for Cu", "bare_work_function_eV": 4.93}, "film": {"formula": "TiB2", "space_group": "P6/mmm", "lattice_lengths_A": [3.026, 3.026, 3.219], "face": "(0001)", "cells_in_the_ending": 1, "outer_planes_before_relaxing": "Ti, B₂ at 1.6 Å", "on_the_relaxed_bare_face": "each element's outermost atom lies at a depth of 0.0 Å for Ti and 1.6 Å for B", "note": "The lattice lengths are the unstrained crystal's, and the bare levels the strained film's.", "bare_work_function_eV": 4.9}, "fit": "6 cells of TiB₂(0001) on 2 of Cu₃Al(100), with [1-100] along [010], in 45.8 Å² and 120 atoms; the film is strained by −0.9% and −2.8% in the plane and +0.5% along its normal", "values": {"work_of_separation_J_per_m2": 4.31, "shortest_distance_across_A": 2.49, "contact_potential_eV": -0.03}, "standard_errors": {}, "definitions": {"work_of_separation_J_per_m2": "The energy to part the interface into two relaxed slabs, with the film still strained.", "shortest_distance_across_A": "The shortest distance between an atom of the substrate and one of the film.", "contact_potential_eV": "The film's work function less the substrate's, on the bare faces that join."}, "search": ["the learned potential PET-MAD, with D3's dispersion, relaxed 32 placings of 2 pairs of endings, and has a work of separation of 4.85 J/m² for this one", "Cu₃Al ends, before relaxing and in one cell of its face, in Cu₃Al, Cu₃Al at 2.1 Å", "TiB₂ ends, before relaxing and in one cell of its face, in Ti, B₂ at 1.6 Å"], "other_endings": ["in the same DFT with TiB₂ ending in B₂, Ti at 1.6 Å, which ranks 0.37 J/m² behind: contact potential +1.37 eV and work of separation 4.03 J/m², with a bare work function of 6.30 eV for TiB₂ and B–Cu nearest across (its joined cell's furthest atom, of Cu, moved 0.41 Å)"], "bonding": "shortest distance across 2.49 Å (Ti–Cu, the film's atom first); contacts within 1.17 times their covalent radii and 0.7 Å of both atoms' shortest: Ti–Cu 30.5 per nm² at 2.49–3.13 Å, Ti–Al 13.1 per nm² at 2.70–2.97 Å", "structure": {"cell_A": [[0.0, 5.096, 0.0], [-8.996, 0.0, 0.0], [0.0, 0.0, 38.4]], "symbols": "Cu Cu Cu Al Cu Cu Cu Al Cu Cu Cu Al Cu Cu Cu Al Cu Cu Cu Al Cu Cu Cu Al Cu Cu Cu Al Cu Cu Cu Al Cu Cu Cu Al Cu Cu Cu Al Cu Cu Cu Al Cu Cu Cu Al B B Ti B B Ti B B Ti B B Ti B B Ti B B Ti B B Ti B B Ti B B Ti B B Ti B B Ti B B Ti B B Ti B B Ti B B Ti B B Ti B B Ti B B Ti B B Ti B B Ti B B Ti B B Ti B B Ti B B Ti", "substrate_atoms": 48, "positions_from_the_learned_potential_A": [[-0.75, 5.09, 7.32], [-2.99, 3.82, 7.32], [-2.99, 1.27, 7.32], [-0.74, 2.55, 7.23], [-3.78, 2.55, 9.4], [-1.52, 3.81, 9.4], [-1.52, 1.28, 9.4], [-3.76, 5.1, 9.39], [-0.75, 5.1, 11.46], [-2.99, 3.82, 11.47], [-2.99, 1.27, 11.47], [-0.76, 2.55, 11.47], [-3.76, 2.55, 13.54], [-1.51, 3.82, 13.54], [-1.53, 1.27, 13.54], [-3.76, 5.08, 13.54], [-0.76, 0.02, 15.61], [-2.95, 3.81, 15.63], [-3.04, 1.27, 15.6], [-0.74, 2.52, 15.63], [-3.74, 2.6, 17.76], [-1.32, 3.83, 17.69], [-1.69, 1.28, 17.7], [-3.75, 4.99, 17.69], [-5.24, 5.09, 7.32], [-7.49, 3.82, 7.32], [-7.49, 1.27, 7.32], [-5.24, 2.55, 7.23], [-8.28, 2.55, 9.4], [-6.02, 3.81, 9.4], [-6.02, 1.28, 9.4], [-8.26, 5.1, 9.39], [-5.25, 5.1, 11.46], [-7.49, 3.82, 11.47], [-7.49, 1.27, 11.47], [-5.25, 2.55, 11.47], [-8.26, 2.54, 13.54], [-6.03, 3.82, 13.54], [-6.01, 1.27, 13.54], [-8.26, 0.01, 13.54], [-5.25, 5.08, 15.61], [-7.53, 3.82, 15.6], [-7.45, 1.28, 15.63], [-5.24, 2.58, 15.63], [-8.25, 2.48, 17.76], [-6.19, 3.8, 17.7], [-5.81, 1.26, 17.7], [-8.25, 0.09, 17.69], [-5.26, 0.4, 31.17], [-6.76, 4.65, 31.17], [-5.26, 3.8, 29.64], [-5.26, 0.41, 28.0], [-6.76, 4.66, 28.0], [-5.26, 3.81, 26.39], [-5.26, 0.41, 24.78], [-6.76, 4.66, 24.78], [-5.26, 3.81, 23.17], [-5.27, 0.41, 21.56], [-6.76, 4.65, 21.56], [-5.2, 3.81, 19.99], [-8.26, 0.4, 31.17], [-0.77, 4.65, 31.17], [-8.26, 3.8, 29.64], [-8.26, 0.41, 28.0], [-0.76, 4.66, 28.0], [-8.26, 3.81, 26.39], [-8.26, 0.41, 24.78], [-0.76, 4.66, 24.78], [-8.26, 3.8, 23.17], [-8.26, 0.4, 21.58], [-0.77, 4.65, 21.56], [-8.26, 3.79, 20.03], [-6.76, 2.95, 31.17], [-8.26, 2.11, 31.17], [-6.76, 1.26, 29.64], [-6.76, 2.95, 28.0], [-8.26, 2.11, 28.0], [-6.76, 1.26, 26.39], [-6.76, 2.95, 24.78], [-8.26, 2.11, 24.78], [-6.76, 1.26, 23.17], [-6.76, 2.95, 21.56], [-8.26, 2.11, 21.58], [-6.82, 1.25, 19.99], [-2.26, 0.4, 31.17], [-3.76, 4.65, 31.17], [-2.26, 3.8, 29.64], [-2.26, 0.41, 28.0], [-3.76, 4.66, 28.0], [-2.26, 3.81, 26.39], [-2.26, 0.41, 24.78], [-3.76, 4.66, 24.78], [-2.26, 3.81, 23.17], [-2.26, 0.41, 21.56], [-3.76, 4.66, 21.58], [-2.32, 3.81, 19.99], [-0.76, 2.95, 31.17], [-2.27, 2.11, 31.17], [-0.76, 1.26, 29.64], [-0.76, 2.95, 28.0], [-2.26, 2.11, 28.0], [-0.76, 1.26, 26.39], [-0.76, 2.95, 24.78], [-2.26, 2.11, 24.78], [-0.77, 1.26, 23.17], [-0.77, 2.95, 21.56], [-2.26, 2.11, 21.56], [-0.7, 1.25, 19.99], [-3.76, 2.95, 31.17], [-5.26, 2.11, 31.17], [-3.76, 1.26, 29.64], [-3.76, 2.95, 28.0], [-5.26, 2.11, 28.0], [-3.76, 1.26, 26.39], [-3.76, 2.95, 24.78], [-5.26, 2.11, 24.78], [-3.76, 1.26, 23.17], [-3.76, 2.96, 21.58], [-5.27, 2.11, 21.56], [-3.77, 1.27, 20.03]], "relaxed_positions_A": [[-0.75, 5.09, 7.32], [-2.99, 3.82, 7.32], [-2.99, 1.27, 7.32], [-0.74, 2.55, 7.23], [-3.78, 2.55, 9.4], [-1.52, 3.81, 9.4], [-1.52, 1.28, 9.4], [-3.76, 5.1, 9.39], [-0.75, 5.1, 11.46], [-2.99, 3.82, 11.47], [-2.99, 1.27, 11.47], [-0.76, 2.55, 11.47], [-3.76, 2.55, 13.54], [-1.52, 3.82, 13.55], [-1.55, 1.28, 13.55], [-3.77, 5.08, 13.55], [-0.75, 0.03, 15.63], [-2.93, 3.81, 15.65], [-3.03, 1.26, 15.62], [-0.72, 2.52, 15.63], [-3.76, 2.6, 17.8], [-1.32, 3.83, 17.72], [-1.68, 1.31, 17.72], [-3.74, 5.0, 17.71], [-5.24, 5.09, 7.32], [-7.49, 3.82, 7.32], [-7.49, 1.27, 7.32], [-5.24, 2.55, 7.23], [-8.28, 2.55, 9.4], [-6.02, 3.81, 9.4], [-6.02, 1.28, 9.4], [-8.26, 5.1, 9.39], [-5.25, 5.1, 11.46], [-7.49, 3.82, 11.47], [-7.49, 1.27, 11.47], [-5.25, 2.55, 11.47], [-8.26, 2.54, 13.54], [-6.05, 3.81, 13.55], [-6.02, 1.27, 13.55], [-8.27, 0.01, 13.55], [-5.25, 5.07, 15.63], [-7.53, 3.83, 15.62], [-7.43, 1.28, 15.65], [-5.22, 2.57, 15.63], [-8.25, 2.48, 17.8], [-6.18, 3.79, 17.72], [-5.82, 1.26, 17.72], [-8.24, 0.09, 17.72], [-5.26, 0.41, 31.23], [-6.76, 4.66, 31.23], [-5.26, 3.8, 29.7], [-5.26, 0.41, 28.06], [-6.76, 4.66, 28.06], [-5.26, 3.81, 26.45], [-5.26, 0.41, 24.83], [-6.76, 4.66, 24.83], [-5.26, 3.81, 23.21], [-5.26, 0.41, 21.58], [-6.76, 4.66, 21.58], [-5.21, 3.82, 20.01], [-8.26, 0.41, 31.23], [-0.76, 4.66, 31.23], [-8.26, 3.8, 29.7], [-8.26, 0.41, 28.06], [-0.76, 4.66, 28.06], [-8.26, 3.81, 26.45], [-8.26, 0.41, 24.83], [-0.76, 4.66, 24.83], [-8.26, 3.81, 23.21], [-8.26, 0.4, 21.6], [-0.77, 4.66, 21.58], [-8.26, 3.8, 20.04], [-6.76, 2.95, 31.23], [-8.26, 2.11, 31.23], [-6.76, 1.26, 29.7], [-6.76, 2.95, 28.06], [-8.26, 2.11, 28.06], [-6.76, 1.26, 26.45], [-6.76, 2.96, 24.83], [-8.26, 2.11, 24.83], [-6.76, 1.26, 23.21], [-6.76, 2.95, 21.58], [-8.26, 2.11, 21.59], [-6.81, 1.25, 20.01], [-2.26, 0.41, 31.23], [-3.76, 4.66, 31.23], [-2.26, 3.8, 29.7], [-2.26, 0.41, 28.06], [-3.76, 4.66, 28.06], [-2.26, 3.81, 26.45], [-2.26, 0.41, 24.83], [-3.76, 4.66, 24.83], [-2.26, 3.81, 23.21], [-2.26, 0.41, 21.58], [-3.76, 4.66, 21.6], [-2.31, 3.81, 20.01], [-0.76, 2.95, 31.23], [-2.26, 2.11, 31.23], [-0.76, 1.26, 29.7], [-0.76, 2.95, 28.06], [-2.26, 2.11, 28.06], [-0.76, 1.26, 26.45], [-0.76, 2.96, 24.83], [-2.26, 2.11, 24.83], [-0.76, 1.26, 23.21], [-0.77, 2.95, 21.58], [-2.26, 2.11, 21.58], [-0.72, 1.25, 20.01], [-3.76, 2.95, 31.23], [-5.26, 2.11, 31.23], [-3.76, 1.26, 29.7], [-3.76, 2.95, 28.06], [-5.26, 2.11, 28.06], [-3.76, 1.26, 26.45], [-3.76, 2.96, 24.83], [-5.26, 2.11, 24.83], [-3.76, 1.26, 23.21], [-3.76, 2.96, 21.59], [-5.26, 2.11, 21.58], [-3.76, 1.27, 20.05]], "largest_force_eV_per_A": 0.012}, "run_times": ["structure search with the learned potential PET-MAD and D3 (120 atoms): 176 s on 16 vCPUs (AMD EPYC).", "r²SCAN+rVV10 relaxation of a slab in our DFT code, 5 runs (48 to 120 atoms): 32 to 253 s each on 16 vCPUs (AMD EPYC, Intel Xeon).", "r²SCAN+rVV10 single point of a slab in our DFT code, 5 runs (48 to 120 atoms): 52 to 429 s each on 16 vCPUs (Intel Xeon)."]}